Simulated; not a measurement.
{"material": "amorphous SiO₂/largely crystalline HfO₂ with an oxide layer of 50% Ba and 50% P", "family": "dipole layers between amorphous silica and largely crystalline hafnia", "design": {"dopant": "P", "codopant": "Ba", "share": 50}, "added_cations_1e14_per_cm2": {"Ba": 3.63, "P": 3.63}, "method": "Learned potentials made this structure. NEP89 quenched the two films, and PET-MAD relaxed them, and then, with every mass set to 25 u, melted the middle of the stack at 5000 K, held it at 3200 K for 4.5 ps, cooled it to 1400 K in 9 ps and then to 100 K, and relaxed it. r²SCAN at 500 eV (PAW, Γ point, dipole correction) then relaxed it for up to 12 steps, towards 0.12 eV/Å. Atoms tagged 0 stayed where the potentials put them, and those tagged 2 moved as one body. The undoped stacks' and crystalline oxides' values were calculated beforehand in the DFT code, with the same PAW files. A threshold shift is the vacuum step of a blank, which is the same stack with a layer of HfO₂, less this stack's. In trials with P alone, no chain of bonds joined the silica to the hafnia in 3 of 16 cells. The shift of such a cell is that of two separate faces with the oxide between them, and not of a bonded gate stack.", "check_against_measurements": "This method missed its check: for six elements, differences between mean shifts were 0.32 V off, where 0.25 was allowed and predicting no change gives 0.44. That supports a large change's direction, and not its size. The other quantities are unchecked. No measured shift was compared for Ba. No measured shift was compared for P.", "limits": "There is no silicon channel, gate metal or fixed charge, and the layer was put at the interface by hand. The potentials have no explicit long-range electrostatics. PET-MAD's energies favour large dipoles more than r²SCAN's do, so it probably exaggerates differences between layers. The slab's free faces can set its gap. The melt's height is fixed by an assumed volume for each oxide, which the added thickness mostly repeats.", "note": "This is one small glass. Its step scatters from glass to glass by 0.6 to 1.2 V, depending on the layer, so only the mean of many is a prediction. A state's shares are as the DFT code divides it among the atoms, and another division would give other shares.", "zero_of_the_shifts": "The blank only adds HfO₂ to HfO₂, which should shift nothing, yet its vacuum step lies 0.26 ± 0.05 V from that of the stack with no layer, for an unknown cause. So the zero of these shifts is unsure by about that much, and those from the blank were mostly more negative than the measured ones.", "threshold_shift_of_all_cells_V": {"mean": -0.84, "standard_error": 0.082, "cells": 128, "mean_from_the_stack_with_no_layer": -0.575}, "r2SCAN": {"vacuum_step_hafnia_less_silica_eV": -0.988, "slab_gap_eV": 4.217, "highest_filled_state_shares": {"O": 0.95, "Si": 0.0, "Hf": 0.04, "P": 0.0, "Ba": 0.0}, "lowest_empty_state_shares": {"O": 0.38, "Si": 0.0, "Hf": 0.59, "P": 0.01, "Ba": 0.02}, "threshold_shift_V": -0.939, "largest_force_left_eV_per_angstrom": 0.104, "dopants": {"Ba": {"effective_coordination_number": 5.53, "oxygen_bond_angstrom": 2.742, "share_of_its_oxygens_on_Si": 0.23, "share_of_its_oxygens_on_Hf": 0.64}, "P": {"effective_coordination_number": 3.92, "oxygen_bond_angstrom": 1.54, "share_of_its_oxygens_on_Si": 0.12, "share_of_its_oxygens_on_Hf": 0.62}}, "Si_O_Si_bridges": 45, "oxygens_on_one_Si": 7, "O_O_bonds": 0}, "structure_from_the_learned_potentials": {"cell_angstrom": [10.5, 10.5, 30.0], "elements": "O O O O Si O O Si Si Si O O Si O O O O Si Si O O O O O Si Si O Si O O O O O Si Si Si O Si Si Si Si O O O O O O Si O O O O O O O O O O Si Si Si O O Si O O Si O O O Si O O O O O Hf O O Hf O O O O Hf O O O O O O O Hf O Hf O Hf O O Hf O O Hf Hf Hf Hf O Hf Hf O O Hf O O Hf O O O O O O Hf Hf O Hf O O O O O Hf Hf Hf O O Hf O Hf O O Hf O O O O P O O O Ba O O O Ba O P Ba O O O O O P Ba O P", "tags": "1011010000011000100100010110010101111111100011011001010111101110100100012111122221221221111122111222111211122112121221212111211212122222122112221111111111111111111111", "positions_angstrom": [[1.867, 5.97, 10.504], [8.428, 9.501, 7.397], [1.164, 2.516, 9.66], [1.013, 5.657, 14.045], [6.46, 1.243, 5.92], [7.582, 6.634, 11.241], [7.334, 5.438, 5.637], [0.918, 10.482, 6.434], [5.293, 10.36, 8.165], [8.407, 6.592, 6.096], [3.147, 2.494, 6.003], [9.93, 5.547, 12.177], [7.83, 8.256, 11.178], [2.041, 4.934, 5.974], [6.105, 4.55, 7.887], [6.341, 0.931, 7.513], [5.32, 10.435, 9.776], [0.314, 2.493, 8.247], [7.405, 8.448, 8.092], [2.144, 10.126, 9.951], [0.814, 1.424, 7.157], [8.409, 8.034, 5.265], [5.873, 8.886, 7.704], [4.485, 5.568, 9.725], [0.693, 5.272, 6.841], [6.376, 0.3, 10.983], [5.715, 1.362, 11.999], [3.574, 0.929, 6.049], [9.287, 2.164, 8.64], [5.235, 3.031, 10.016], [3.861, 0.274, 7.524], [3.98, 7.768, 14.138], [2.281, 0.068, 5.536], [1.689, 8.879, 9.023], [3.393, 8.301, 12.77], [0.361, 4.536, 13.095], [3.875, 7.343, 11.527], [0.577, 6.412, 9.569], [8.578, 2.382, 10.102], [8.532, 5.29, 11.104], [2.672, 0.294, 11.323], [7.872, 6.982, 7.588], [10.147, 10.115, 5.486], [5.003, 0.852, 5.25], [3.661, 2.435, 19.004], [0.498, 8.036, 9.769], [0.218, 3.897, 7.506], [4.69, 2.559, 11.526], [3.352, 1.723, 11.057], [9.927, 5.966, 6.07], [1.153, 6.205, 8.069], [6.808, 9.418, 11.763], [7.592, 0.254, 5.26], [3.585, 9.884, 12.293], [3.555, 4.084, 8.014], [7.597, 1.125, 10.298], [3.004, 7.863, 9.054], [4.432, 3.677, 12.587], [0.808, 2.295, 11.236], [6.264, 4.364, 6.255], [3.361, 6.647, 10.152], [9.692, 2.22, 11.307], [9.648, 5.747, 9.855], [4.898, 4.13, 8.928], [8.047, 3.911, 10.319], [6.743, 2.852, 5.806], [3.355, 4.049, 6.388], [1.27, 3.526, 12.235], [0.94, 9.397, 7.638], [4.732, 4.597, 5.7], [8.635, 9.6, 5.788], [7.748, 8.622, 9.627], [4.471, 9.51, 22.934], [3.137, 4.284, 20.995], [2.263, 9.4, 18.408], [6.181, 1.916, 18.671], [9.771, 4.358, 19.603], [7.24, 0.764, 24.694], [1.942, 9.508, 22.728], [0.7, 2.51, 24.316], [7.239, 7.766, 24.706], [0.05, 6.314, 19.717], [7.239, 4.259, 24.7], [4.796, 4.264, 24.742], [2.076, 2.525, 20.552], [4.796, 7.758, 24.745], [4.475, 2.512, 22.929], [2.71, 7.741, 21.132], [7.978, 9.633, 19.244], [8.286, 4.171, 21.1], [3.006, 6.119, 19.014], [10.49, 8.963, 19.202], [5.945, 2.511, 24.323], [9.718, 9.51, 22.937], [0.07, 7.466, 12.914], [4.801, 2.988, 16.988], [7.037, 2.363, 20.537], [4.798, 0.763, 24.745], [7.191, 6.019, 22.745], [5.943, 9.51, 24.326], [0.865, 0.875, 20.086], [0.624, 4.072, 20.976], [8.848, 7.639, 19.234], [0.694, 6.011, 24.319], [9.532, 0.615, 19.399], [2.69, 9.632, 20.443], [1.003, 3.323, 18.642], [3.356, 7.76, 23.214], [5.939, 6.011, 24.326], [4.567, 9.346, 19.997], [5.128, 5.633, 17.188], [8.604, 7.762, 23.227], [10.408, 4.861, 17.147], [7.189, 9.512, 22.741], [9.919, 6.686, 16.047], [4.474, 6.012, 22.926], [10.052, 4.264, 24.747], [6.308, 7.462, 19.705], [1.993, 7.764, 24.692], [2.444, 4.42, 16.911], [9.72, 6.014, 22.933], [6.854, 5.807, 20.64], [6.492, 9.431, 20.671], [6.012, 0.806, 21.022], [3.36, 4.262, 23.211], [3.191, 0.911, 21.17], [9.75, 3.568, 13.846], [1.946, 2.513, 22.728], [8.592, 0.961, 21.078], [1.993, 4.257, 24.685], [4.091, 4.6, 18.43], [3.361, 0.761, 23.211], [8.607, 4.263, 23.226], [10.053, 0.762, 24.745], [9.722, 2.514, 22.933], [0.698, 9.508, 24.318], [5.784, 4.298, 19.894], [8.61, 0.762, 23.223], [1.993, 0.758, 24.682], [9.99, 8.083, 14.645], [1.867, 5.939, 20.627], [1.943, 6.017, 22.732], [10.05, 7.759, 24.75], [7.195, 2.516, 22.739], [4.474, 0.454, 17.491], [0.836, 9.154, 17.885], [9.236, 8.5, 11.925], [7.755, 4.604, 12.658], [0.757, 2.681, 16.157], [7.215, 4.053, 17.115], [8.302, 7.684, 21.157], [8.558, 5.463, 14.937], [8.624, 7.42, 17.209], [4.628, 8.208, 17.571], [8.792, 2.508, 19.021], [8.278, 4.216, 14.029], [0.033, 0.797, 14.679], [0.868, 7.898, 17.022], [0.16, 10.378, 17.248], [1.263, 0.9, 12.016], [8.177, 5.647, 19.108], [1.742, 8.333, 12.753], [1.079, 3.778, 17.135], [3.957, 5.153, 14.477], [7.464, 3.193, 14.746], [4.764, 1.814, 18.007]]}, "structure_after_r2SCAN": {"cell_angstrom": [10.5, 10.5, 30.0], "elements": "O O O O Si O O Si Si Si O O Si O O O O Si Si O O O O O Si Si O Si O O O O O Si Si Si O Si Si Si Si O O O O O O Si O O O O O O O O O O Si Si Si O O Si O O Si O O O Si O O O O O Hf O O Hf O O O O Hf O O O O O O O Hf O Hf O Hf O O Hf O O Hf Hf Hf Hf O Hf Hf O O Hf O O Hf O O O O O O Hf Hf O Hf O O O O O Hf Hf Hf O O Hf O Hf O O Hf O O O O P O O O Ba O O O Ba O P Ba O O O O O P Ba O P", "tags": "1011010000011000100100010110010101111111100011011001010111101110100100012111122221221221111122111222111211122112121221212111211212122222122112221111111111111111111111", "positions_angstrom": [[1.786, 5.946, 10.524], [8.428, 9.501, 7.397], [1.162, 2.519, 9.653], [0.802, 5.562, 14.024], [6.46, 1.243, 5.92], [7.532, 6.611, 11.24], [7.334, 5.438, 5.637], [0.918, 10.482, 6.434], [5.293, 10.36, 8.165], [8.407, 6.592, 6.096], [3.147, 2.494, 6.003], [9.814, 5.436, 12.101], [7.785, 8.232, 11.171], [2.041, 4.934, 5.974], [6.105, 4.55, 7.887], [6.341, 0.931, 7.513], [5.3, 10.41, 9.774], [0.314, 2.493, 8.247], [7.405, 8.448, 8.092], [2.124, 10.122, 9.931], [0.814, 1.424, 7.157], [8.409, 8.034, 5.265], [5.873, 8.886, 7.704], [4.44, 5.54, 9.766], [0.693, 5.272, 6.841], [6.355, 0.274, 10.974], [5.696, 1.336, 11.985], [3.574, 0.929, 6.049], [9.287, 2.164, 8.64], [5.215, 2.984, 9.973], [3.861, 0.274, 7.524], [3.835, 7.779, 14.224], [2.281, 0.068, 5.536], [1.673, 8.866, 9.026], [3.282, 8.283, 12.83], [0.211, 4.428, 13.046], [3.751, 7.26, 11.626], [0.528, 6.407, 9.548], [8.538, 2.363, 10.063], [8.443, 5.241, 11.017], [2.63, 0.268, 11.321], [7.872, 6.982, 7.588], [10.147, 10.115, 5.486], [5.003, 0.852, 5.25], [3.24, 2.124, 18.662], [0.469, 8.029, 9.761], [0.218, 3.897, 7.506], [4.677, 2.525, 11.488], [3.33, 1.684, 11.067], [9.927, 5.966, 6.07], [1.153, 6.205, 8.069], [6.78, 9.399, 11.772], [7.592, 0.254, 5.26], [3.521, 9.828, 12.282], [3.555, 4.084, 8.014], [7.584, 1.091, 10.288], [2.98, 7.836, 9.112], [4.423, 3.667, 12.514], [0.773, 2.27, 11.215], [6.264, 4.364, 6.255], [3.303, 6.608, 10.203], [9.654, 2.233, 11.267], [9.584, 5.775, 9.802], [4.898, 4.13, 8.928], [8.005, 3.897, 10.151], [6.743, 2.852, 5.806], [3.355, 4.049, 6.388], [1.223, 3.495, 12.224], [0.94, 9.397, 7.638], [4.732, 4.597, 5.7], [8.635, 9.6, 5.788], [7.703, 8.603, 9.628], [3.965, 9.165, 22.618], [2.686, 3.943, 20.686], [1.86, 9.189, 18.105], [5.746, 1.573, 18.331], [9.331, 4.014, 19.312], [6.734, 0.418, 24.378], [1.436, 9.163, 22.412], [0.194, 2.165, 24.0], [6.734, 7.421, 24.39], [-0.379, 5.983, 19.412], [6.734, 3.914, 24.384], [4.29, 3.919, 24.426], [1.632, 2.191, 20.232], [4.29, 7.413, 24.429], [3.969, 2.167, 22.613], [2.284, 7.392, 20.817], [7.572, 9.279, 18.934], [7.818, 3.827, 20.781], [2.553, 5.783, 18.686], [10.122, 8.638, 18.948], [5.439, 2.166, 24.007], [9.212, 9.164, 22.621], [-0.002, 7.364, 12.795], [4.399, 2.688, 16.65], [6.57, 2.021, 20.206], [4.292, 0.418, 24.429], [6.685, 5.674, 22.429], [5.437, 9.165, 24.01], [0.384, 0.592, 19.781], [0.169, 3.75, 20.684], [8.473, 7.299, 18.944], [0.189, 5.666, 24.003], [9.082, 0.294, 19.085], [2.285, 9.287, 20.127], [0.617, 3.028, 18.366], [2.851, 7.415, 22.898], [5.433, 5.666, 24.01], [4.138, 9.019, 19.656], [4.71, 5.331, 16.869], [8.098, 7.417, 22.911], [10.036, 4.528, 16.839], [6.684, 9.167, 22.425], [9.624, 6.402, 15.823], [3.968, 5.667, 22.61], [9.546, 3.919, 24.431], [5.826, 7.12, 19.379], [1.487, 7.419, 24.376], [2.052, 4.083, 16.592], [9.214, 5.669, 22.617], [6.406, 5.49, 20.306], [6.061, 9.078, 20.334], [5.57, 0.454, 20.684], [2.854, 3.917, 22.895], [2.728, 0.577, 20.848], [9.607, 3.438, 13.726], [1.44, 2.168, 22.412], [8.127, 0.633, 20.756], [1.487, 3.912, 24.369], [3.673, 4.292, 18.112], [2.856, 0.416, 22.895], [8.102, 3.918, 22.91], [9.547, 0.417, 24.429], [9.216, 2.169, 22.617], [0.192, 9.163, 24.002], [5.343, 3.98, 19.54], [8.104, 0.417, 22.907], [1.487, 0.413, 24.366], [9.721, 7.856, 14.465], [1.434, 5.601, 20.308], [1.438, 5.672, 22.416], [9.545, 7.414, 24.434], [6.689, 2.171, 22.423], [4.03, 0.17, 17.107], [0.441, 8.858, 17.622], [9.216, 8.507, 11.857], [7.637, 4.413, 12.452], [0.381, 2.302, 15.927], [6.797, 3.71, 16.812], [7.81, 7.336, 20.84], [8.214, 5.213, 14.768], [8.307, 7.149, 16.94], [4.186, 7.967, 17.143], [8.364, 2.18, 18.683], [8.09, 3.979, 13.831], [-0.421, 0.464, 14.406], [0.562, 7.579, 16.8], [-0.302, 10.025, 16.963], [1.201, 0.862, 11.97], [7.754, 5.328, 18.792], [1.632, 8.33, 12.833], [0.694, 3.44, 16.852], [3.67, 5.046, 14.348], [7.329, 2.856, 14.446], [4.33, 1.511, 17.656]]}, "run_times": ["melt and quench of 2 cells with the learned potential PET-MAD, 64 runs (166 atoms): 2,567 to 7,205 s each on 4 vCPUs (AMD EPYC, Intel Xeon).", "r²SCAN relaxation, 128 runs (166 atoms): 124 to 1,775 s each on 16 vCPUs (AMD EPYC, Intel Xeon).", "HSE06 single point, 4 runs (166 atoms): 391 to 830 s each on 16 vCPUs (AMD EPYC)."]}